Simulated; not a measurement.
{"fragment": "SiH3", "formula": "SiH3", "covered_by": "I*, 7 in the cell, or 5.6 a nm²", "face": "tetragonal MoSi₂(112)", "about": "Part of a network of reactions for the thermal atomic layer deposition of MoSi2 on itself. The slab was cut from the crystal at rev-vdW-DF2's lattice (a = 3.215, c = 7.867 Å), and is 8.3 Å thick, with its lowest 57% of atoms held and Si outermost. In rev-vdW-DF2 it had the lowest surface energy of 19 endings of 9 low-index faces that aren't polar, each in its smallest cell, at chemical potentials midway between those of the film's equilibria with its two neighbouring solids. In rev-vdW-DF2's tests of this slab with Cl, CO and an adatom, a finer k-mesh than the energies' moved an energy of adsorption by up to 0.02 eV (1.8%), a wider cell (where the site was the same) by 0.03 eV (2.3%), and more held layers by 0.09 eV (7.4%), where the percentages are of those energies' mean size. Its outer atoms shift off their symmetric places, in patterns that lie within 0.02 eV a cell of one another. The film is taken to be this form of the crystal, though it may grow in another, or be amorphous.", "method": "Plane-wave PAW DFT in our DFT code. rev-vdW-DF2 made the structures and vibrations, from starts that learned potentials proposed, and r²SCAN+rVV10, optB88-vdW and RPBE are single points on those structures. optB88-vdW is close kin to rev-vdW-DF2, so their agreement shows little. RPBE has no dispersion, so it binds large fragments too weakly, to the slab and to each other. A star marks what is adsorbed. Energies are electronic, with no zero-point energy unless they say so. PET-MAD ran with D3 dispersion. The slab is Mo24Si60, with its lowest 48 atoms held, in a cell of 1.24 nm² by 25 Å, with a dipole correction. Its k-mesh is 2×2 shifted for structures and 3×3 for energies, which are extrapolated from a Gaussian smearing of 0.2 eV. Each energy had a search for lower electronic states. rev-vdW-DF2's also tested for a magnet, and the other methods have spin only where it found one. In a bond or a structure the slab's atoms are marked (s) and the layer's (l), and z is from the slab's highest atom under the layer alone. Atoms count as bonded within 1.22 times the sum of their covalent radii plus 0.1 Å, and hollows of different stacking aren't told apart. Wavenumbers are with the slab held still, so by the reduced mass the stretch of a bond to one of its atoms is too low, by up to about half where that atom is much the lighter. The layer is held still too, so the stretch of a heavy atom's bond to one of its light atoms can be several times too low. The layer's copies are spectators, and whatever the equation names is added to them. Every structure has that same count, which stay whole on the slab but are arranged anew, and its energy is taken against the layer alone, as its own search arranged it, which needn't be the lowest way. What is added can squeeze the spectators into the rest of a small cell, which can cost more than on a wide face at this coverage. Only a metal atom that is added, bare or in a complex, may bond to spectators, and not if one of its ligands is their like. Any other bond to one counts as another species, and so as another step. Whether such a layer would form, or last at a process's temperature, isn't tested here.", "the_layer_alone_in_rev-vdW-DF2": {"copies_by_their_bonds": {"I to 1 Si": 6, "I to 1 Mo and 2 Si": 1}, "it_rebuilds_the_face": "It moves atoms of the slab by up to about 1.0 Å."}, "known_errors": ["Against 9 binding energies of H, O and small molecules on Ru, Rh and Ir, derived from measurements, the mean absolute error was 0.33 eV (29% of the mean size) in rev-vdW-DF2, 0.49 (43%) in r²SCAN+rVV10, 0.33 (29%) in optB88-vdW and 0.29 (25%) in RPBE. In rev-vdW-DF2, all of them were too strong. RPBE's error is mostly that of NH₃ and two alkanes, which it binds too weakly or not at all. In rev-vdW-DF2, 7 differences between them of over 0.2 eV (0.61 on average) were 25% off, and 100% had the right sign. So rev-vdW-DF2 missed our pass mark (0.2 eV and 25%, with differences under 50% off and 85% right in sign). Trends between faces are barely tested. No measured case had a halogen, a precursor or a large ligand, or was on Mo or a compound.", "That check is of clean faces. Among spectators only two values were checked, water's binding among O on Ru and CO's barrier to burning among O on Rh (with 0.44 of a layer, against the measured 0.5), and the mean absolute error was 0.18 eV (20% of the mean size) in rev-vdW-DF2, 0.33 (37%) in r²SCAN+rVV10, 0.18 (21%) in optB88-vdW and 0.27 (30%) in RPBE. These are too few for a pass.", "A lower arrangement may exist. A fragment that is no step's reactant has seldom had such a start.", "Of 161 random states and tops on covered faces, a search twice as long from another seed found one lower by over 0.1 eV for 29 (18%), by 1.12 eV at most, and only a higher one for 25. It found one for 1 of the 2 that had none.", "In 14 random cases with no spin in the narrower cells, VASP's r²SCAN+rVV10 gave the saddles' heights over their two ends within 0.008 eV of this program's on average (1.0% of their mean size), and 0.04 eV at worst."], "search": "The learned potential PET-MAD relaxed 124 starts, and then 64 changes to the lowest. Some were set aside, as it bonded to a spectator (30 starts); one of the slab's atoms left its site (14 starts); it broke up (4 starts); a spectator rose out of contact with the slab (2 starts); two spectators came within bonding distance (1 start). Another learned potential relaxed the lowest again. DFT relaxed 5 of the proposed structures.", "reaction": "SiH4(g) → SiH3* + 0.5 H2(g)", "its_energy_eV": {"covered": {"rev-vdW-DF2": -0.11, "r²SCAN+rVV10": -0.14, "optB88-vdW": -0.03, "RPBE": 0.82, "range": "0.96 eV, 349% of their mean size (0.11 eV without RPBE)", "signs": "differ, but only by RPBE's"}, "clean": {"rev-vdW-DF2": -0.78, "r²SCAN+rVV10": -0.85, "optB88-vdW": -0.8, "RPBE": -0.51}}, "rise_from_the_clean_face_eV": {"rev-vdW-DF2": 0.67, "r²SCAN+rVV10": 0.71, "optB88-vdW": 0.77, "RPBE": 1.33, "range": "0.66 eV, 76% of their mean size (0.10 eV without RPBE)", "signs": "agree"}, "in_rev-vdW-DF2": {"bonded": "Si to 1 Mo and 2 Si; H to 1 Si", "bonded_on_the_clean_face": "Si to 1 Si", "bonds_to_the_slab_Å": {"Si1–Mo(s)": [2.52], "Si1–Si(s)": [2.83, 2.92], "H2–Si(s)": [1.64]}, "own_bonds_Å": {"Si1–H2": 1.66, "Si1–H3": 1.5, "Si1–H4": 1.5}, "bader_charge_e": -0.32, "bader_charges_e": {"Si1": 1.65, "H2": -0.71, "H3": -0.63, "H4": -0.63}, "work_function_eV": {"the_layer_alone": 5.22, "with_it": 5.13}, "wavenumbers_cm-1": "124 202 278 517 550 601 801 902 1212 1553 2079 2108", "to_the_nearest_spectators_Å": ["H2–I(l) 2.94", "Si1–I(l) 3.30", "Si1–I(l) 4.01"], "structure_Å": "Si1 0.00 0.00 0.93; H2 1.12 1.22 1.01; H3 0.79 -0.93 1.81; H4 -0.93 0.77 1.82; Mo(s) -0.34 -0.41 -1.53; Si(s) -1.13 1.97 -0.90; Si(s) 2.50 1.06 0.15; I(l) 3.73 0.85 2.32; I(l) -2.14 -2.11 2.28; I(l) 0.16 3.74 2.38"}, "notes_on_the_results": {"doubts": ["SiH3*, with the layer, moves an atom of the slab by about 1.09 Å, so it doesn't simply lie on the face as that was cut."]}, "run_times": ["a search for a fragment's layers with the learned potential PET-MAD (102 atoms): 2,400 s on 16 vCPUs (AMD EPYC).", "anneals by molecular dynamics, and relaxations with a learned potential, and not DFT (91 atoms): 99 s on one shared H100.", "relaxations with a learned potential, and not DFT, 2 runs (91 to 95 atoms): 1 to 2 s each on one shared H100.", "rev-vdW-DF2 relaxation of a slab in our DFT code, 10 runs (91 to 95 atoms): 75 to 137 s each on 16 vCPUs (AMD EPYC).", "rev-vdW-DF2 single point on a slab in our DFT code, with a search for lower electronic states, 3 runs (91 to 95 atoms): 75 to 299 s each on 16 vCPUs (AMD EPYC, Intel Xeon).", "a search for a fragment's poses with the learned potential PET-MAD (88 atoms): 119 s on 16 vCPUs (AMD EPYC).", "a search for a fragment's poses among spectators with the learned potential PET-MAD (95 atoms): 337 s on 16 vCPUs (AMD EPYC).", "r²SCAN+rVV10 single point on a slab in our DFT code, with a search for lower electronic states, 2 runs (91 to 95 atoms): 121 to 192 s each on 16 vCPUs (AMD EPYC).", "optB88-vdW single point on a slab in our DFT code, with a search for lower electronic states, 2 runs (91 to 95 atoms): 60 to 109 s each on 16 vCPUs (AMD EPYC, Intel Xeon).", "RPBE single point on a slab in our DFT code, with a search for lower electronic states, 2 runs (91 to 95 atoms): 61 to 113 s each on 16 vCPUs (AMD EPYC, Intel Xeon).", "rev-vdW-DF2 force constants of an adsorbate by finite differences in our DFT code (95 atoms): 304 s on 16 vCPUs (AMD EPYC)."]}